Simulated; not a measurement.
{"material": "P4₁32 Mo₃Al₂C(110) on Pm-3m LaCd(110)", "family": "joints between two conductors", "design": {"substrate": "LaCd", "film": "Mo3Al2C", "fit": 1}, "method": "One abrupt interface between two stoichiometric slabs in vacuum, at 0 K, with the film strained to the substrate. Indices are on the axes of each space group's standard setting. Each crystal was relaxed beforehand in r²SCAN+rVV10 in VASP. The learned potential PET-MAD ranked its faces and endings, and with D3 chose the arrangement, and but for magnetic metals and some other magnets set the film's thinning and inner displacements and each slab's far face, which DFT holds as they are. r²SCAN+rVV10 in our DFT code (PAW, 480 eV, dipole correction) relaxed up to 6 Å on each side of the interface, and the same atoms of each slab alone, for up to three pairs of endings. The values are those of the pair with the highest work of separation less the cost of its two cuts, which is the potential's less what the bare slabs gain in DFT.", "check_against_measurements": {"summary": "The works were compared with published values for 30 pairs. The 6 pairs of solid elements, whose values rest on estimated surface energies, were 0.27 J/m² off (root mean square), but the 24 of a metal on a carbide, nitride or boride, mostly measured as liquid drops and then raised by 28% (the median by which the solid metals' calculated surface energies exceed their liquids' measured surface tensions), were 1.3 J/m² too high on average, and their differences hardly beat predicting none (1.15 against 1.26 J/m²). The work functions of 41 faces, nearly all of elements, were 0.31 eV off, and 0.11 eV too low on average. Works between other compounds, and the distance, are unchecked. About a fifth of the library was added after this comparison: most of its magnets, ordered alloys and semimetals, every crystal of over 24 atoms, and those with Pr, Nd or a noble gas.", "properties": {"work of separation": {"bar": "missed, with an error in a change of 1.18 J/m², against a bar of 0.45 and 1.44 for predicting no change", "least_change_taken_as_resolved": "1.45 J/m²"}, "contact potential": {"bar": "missed, with an error in a change of 0.41 eV, against a bar of 0.30 and 0.82 for predicting no change", "least_change_taken_as_resolved": "0.45 eV"}}}, "warnings": ["Nothing tests how far the two crystals would react in time, or whether this interface could be grown. Other faces, endings or oxygen contents can give very different values."], "caution": "Some of these results are doubtful; see the notes after them.", "substrate": {"formula": "LaCd", "space_group": "Pm-3m", "lattice_lengths_A": [3.905, 3.905, 3.905], "face": "(110)", "cells_in_the_ending": 1, "outer_planes_before_relaxing": "LaCd, LaCd at 2.8 Å", "on_the_relaxed_bare_face": "each element's outermost atom lies at a depth of 0.0 Å for La and 0.1 Å for Cd", "bare_work_function_eV": 3.26}, "film": {"formula": "Mo3Al2C", "space_group": "P4_132", "lattice_lengths_A": [6.846, 6.846, 6.846], "face": "(110)", "cells_in_the_ending": 1, "outer_planes_before_relaxing": "Mo₂Al₂, Al₂C at 0.8 Å, Mo₂ at 1.2 Å, Mo at 1.6 Å", "on_the_relaxed_bare_face": "each element's outermost atom lies at a depth of 0.0 Å for Al, 0.1 Å for Mo and 1.0 Å for C", "note": "The lattice lengths are the unstrained crystal's, and the bare levels the strained film's.", "bare_work_function_eV": 4.43}, "fit": "1 cell of Mo₃Al₂C(110) on 3 of LaCd(110), with [001] along [1-11], in 64.7 Å² and 102 atoms; the film is strained by −1.2% and −1.2% in the plane and +1.1% along its normal", "values": {"work_of_separation_J_per_m2": 2.74, "shortest_distance_across_A": 2.77, "contact_potential_eV": 1.17}, "standard_errors": {"work_of_separation_J_per_m2": 0.03, "contact_potential_eV": 0.12, "shortest_distance_across_A": 0.02}, "definitions": {"work_of_separation_J_per_m2": "The energy to part the interface into two relaxed slabs, with the film still strained.", "shortest_distance_across_A": "The shortest distance between an atom of the substrate and one of the film.", "contact_potential_eV": "The film's work function less the substrate's, on the bare faces that join.", "standard_errors": "Rough allowances for tied endings, a field in a slab, charge in r²SCAN's bands or a semimetal's gap on the k-mesh. They aren't statistical, and leave out the method's own error."}, "search": ["the learned potential PET-MAD, with D3's dispersion, relaxed 48 placings of 3 pairs of endings, and has a work of separation of 2.96 J/m² for this one", "LaCd ends, before relaxing and in one cell of its face, in LaCd, LaCd at 2.8 Å", "Mo₃Al₂C ends, before relaxing and in one cell of its face, in Mo₂Al₂, Al₂C at 0.8 Å, Mo₂ at 1.2 Å, Mo at 1.6 Å", "Mo₃Al₂C is chiral, and the search may have laid it in either hand"], "other_endings": ["in the same DFT with Mo₃Al₂C ending in Mo₂Al₂, Mo₂Al₂ at 1.0 Å, Al₂C at 1.8 Å, Mo₂ at 2.1 Å, which ranks 0.03 J/m² behind: contact potential +0.94 eV and work of separation 2.81 J/m², with a bare work function of 4.20 eV for Mo₃Al₂C and Al–Cd nearest across (its joined cell's furthest atom, of Al, moved 1.73 Å; less sure, for a rearranged joined cell and a slab that may have changed form)", "in the same DFT with Mo₃Al₂C ending in Al₂C, Mo₂ at 0.4 Å, Mo at 0.7 Å, Mo₂C₂ at 1.2 Å, which ranks 0.21 J/m² behind: contact potential +1.22 eV and work of separation 2.65 J/m², with a bare work function of 4.48 eV for Mo₃Al₂C and C–La nearest across (its joined cell's furthest atom, of Cd, moved 0.80 Å)", "another pair of endings ties with the first, in this ranking or in the potential's alone, so its values could have come first"], "bonding": "shortest distance across 2.77 Å (Al–Cd, the film's atom first); contacts within 1.17 times their covalent radii and 0.7 Å of both atoms' shortest: Al–Cd 3.1 per nm² at 2.77–2.80 Å, C–La 3.1 per nm² at 2.82 Å, Mo–Cd 9.3 per nm² at 2.87–3.29 Å, Al–La 12.4 per nm² at 3.01–3.43 Å, Mo–La 10.8 per nm² at 3.20–3.84 Å", "structure": {"cell_A": [[3.905, 5.523, 0.0], [-7.811, 5.523, 0.0], [0.0, 0.0, 40.32]], "symbols": "La Cd La Cd La Cd La Cd La Cd La Cd La Cd La Cd La Cd La Cd La Cd La Cd La Cd La Cd La Cd Mo Mo Al Al Al Al C Mo Mo Mo Mo Mo C C Mo Mo Mo Al Al C Al Al Mo Mo Mo Mo Al Al Al Al C Mo Mo Mo Mo Mo C C Mo Mo Mo Al Al C Al Al Mo Mo Mo Mo Al Al Al Al C Mo Mo Mo Mo Mo C C Mo Mo Mo Al Al C Al Al Mo Mo", "substrate_atoms": 30, "positions_from_the_learned_potential_A": [[-3.91, 5.52, 6.88], [-1.95, 8.28, 7.04], [-3.91, 8.28, 9.72], [-1.95, 5.53, 9.53], [-3.91, 5.52, 12.4], [-1.95, 8.28, 12.4], [-3.89, 8.16, 14.99], [-1.84, 5.52, 15.45], [-3.89, 4.88, 18.23], [-2.53, 8.34, 17.79], [-3.91, 11.04, 6.88], [-5.86, 8.28, 7.04], [-0.0, 2.76, 9.72], [-5.86, 5.53, 9.53], [0.0, 0.0, 12.4], [1.95, 2.76, 12.4], [-0.05, 2.74, 14.99], [-5.92, 5.5, 15.3], [0.01, 0.2, 18.2], [1.96, 3.03, 17.47], [-0.0, 5.52, 6.88], [-1.95, 2.76, 7.04], [-0.0, 8.28, 9.72], [1.96, 5.53, 9.53], [0.0, 5.52, 12.4], [-1.95, 2.76, 12.4], [-3.87, 2.79, 15.1], [1.93, 5.43, 15.29], [0.09, 6.58, 18.19], [-1.27, 3.2, 17.82], [-0.14, 1.51, 33.33], [-3.68, 10.01, 33.34], [-2.56, 2.61, 33.44], [-1.26, 8.9, 33.44], [1.62, 5.55, 32.98], [-5.44, 5.97, 32.99], [-1.91, 5.75, 32.41], [-0.6, 4.19, 32.16], [-3.22, 7.32, 32.16], [2.0, 3.0, 32.0], [-0.45, 6.99, 31.71], [-3.38, 4.53, 31.71], [0.06, 2.28, 31.5], [-3.87, 9.23, 31.5], [0.04, 0.23, 30.96], [-1.93, 9.23, 30.63], [-1.89, 2.29, 30.63], [-5.07, 6.34, 30.36], [1.25, 5.18, 30.36], [-3.86, 2.99, 30.33], [-2.68, 6.77, 29.62], [-1.15, 4.74, 29.62], [-4.48, 9.0, 29.47], [0.66, 2.51, 29.47], [-3.83, 4.43, 28.75], [0.01, 7.09, 28.75], [-6.55, 5.4, 28.5], [2.73, 6.12, 28.5], [-2.21, 8.51, 27.88], [-1.62, 3.0, 27.88], [1.99, 2.99, 27.9], [-4.46, 6.92, 27.53], [0.64, 4.59, 27.52], [-1.91, 5.76, 27.14], [-4.47, 9.63, 26.67], [0.64, 1.88, 26.66], [-3.86, 5.07, 26.66], [0.05, 6.45, 26.66], [-3.87, 3.0, 26.19], [2.0, 6.51, 25.8], [-5.81, 5.01, 25.8], [-1.17, 3.64, 25.45], [-2.65, 7.88, 25.45], [0.04, 0.23, 25.43], [1.25, 4.02, 24.83], [-5.06, 7.49, 24.83], [-0.58, 6.26, 24.57], [-3.24, 5.26, 24.57], [0.09, 1.67, 23.9], [-3.91, 9.85, 23.89], [-2.65, 2.64, 23.65], [-1.17, 8.87, 23.66], [1.66, 5.74, 23.01], [-5.49, 5.77, 23.01], [-1.91, 5.76, 22.84], [-0.6, 4.16, 22.69], [-3.22, 7.36, 22.69], [1.98, 2.99, 22.36], [-0.44, 7.03, 21.77], [-3.39, 4.49, 21.78], [-0.04, 2.3, 21.86], [-3.83, 9.22, 21.85], [0.04, 0.24, 21.46], [-1.87, 9.27, 20.88], [-1.96, 2.27, 20.82], [-5.3, 6.34, 20.51], [1.47, 5.19, 20.51], [-3.88, 3.0, 20.26], [-2.63, 6.78, 20.15], [-1.18, 4.76, 20.15], [-4.46, 8.68, 19.96], [0.64, 2.83, 19.97]], "relaxed_positions_A": [[-3.91, 5.52, 6.88], [-1.95, 8.28, 7.04], [-3.91, 8.28, 9.72], [-1.95, 5.53, 9.53], [-3.91, 5.52, 12.4], [-1.95, 8.28, 12.4], [-3.87, 8.03, 15.03], [-1.79, 5.32, 15.46], [-3.91, 4.89, 18.23], [-2.59, 8.33, 17.87], [-3.91, 11.04, 6.88], [-5.86, 8.28, 7.04], [-0.0, 2.76, 9.72], [-5.86, 5.53, 9.53], [0.0, 0.0, 12.4], [1.95, 2.76, 12.4], [-0.07, 2.43, 15.01], [-5.86, 5.32, 15.33], [0.03, 0.24, 18.28], [1.94, 3.09, 17.5], [-0.0, 5.52, 6.88], [-1.95, 2.76, 7.04], [-0.0, 8.28, 9.72], [1.96, 5.53, 9.53], [0.0, 5.52, 12.4], [-1.95, 2.76, 12.4], [-3.86, 2.57, 15.15], [1.84, 5.2, 15.37], [0.12, 6.67, 18.23], [-1.17, 3.3, 17.83], [-0.14, 1.52, 33.43], [-3.67, 10.02, 33.44], [-2.56, 2.62, 33.54], [-1.25, 8.91, 33.54], [1.62, 5.56, 33.08], [-5.43, 5.98, 33.09], [-1.91, 5.76, 32.51], [-0.6, 4.2, 32.26], [-3.21, 7.33, 32.26], [2.0, 3.01, 32.1], [-0.44, 7.0, 31.81], [-3.37, 4.54, 31.81], [0.06, 2.29, 31.6], [-3.87, 9.24, 31.6], [0.04, 0.24, 31.06], [-1.92, 9.24, 30.73], [-1.89, 2.3, 30.73], [-5.06, 6.35, 30.46], [1.25, 5.19, 30.46], [-3.86, 3.0, 30.42], [-2.67, 6.78, 29.72], [-1.14, 4.75, 29.72], [-4.48, 9.01, 29.57], [0.67, 2.52, 29.57], [-3.82, 4.44, 28.85], [0.01, 7.1, 28.85], [-6.54, 5.41, 28.6], [2.73, 6.13, 28.6], [-2.2, 8.52, 27.98], [-1.61, 3.01, 27.98], [2.0, 3.0, 28.0], [-4.45, 6.93, 27.63], [0.64, 4.6, 27.62], [-1.9, 5.77, 27.24], [-4.46, 9.64, 26.76], [0.65, 1.89, 26.76], [-3.86, 5.08, 26.76], [0.05, 6.46, 26.76], [-3.86, 3.01, 26.29], [2.0, 6.52, 25.9], [-5.81, 5.02, 25.9], [-1.16, 3.65, 25.54], [-2.65, 7.89, 25.54], [0.05, 0.24, 25.53], [1.24, 4.03, 24.91], [-5.05, 7.5, 24.91], [-0.59, 6.27, 24.65], [-3.22, 5.26, 24.65], [0.12, 1.66, 23.99], [-3.93, 9.87, 23.99], [-2.65, 2.65, 23.73], [-1.16, 8.89, 23.73], [1.64, 5.76, 23.09], [-5.46, 5.78, 23.09], [-1.9, 5.77, 22.91], [-0.61, 4.16, 22.76], [-3.2, 7.37, 22.77], [2.0, 3.01, 22.43], [-0.43, 7.04, 21.83], [-3.38, 4.49, 21.84], [-0.03, 2.29, 21.96], [-3.78, 9.24, 21.96], [0.04, 0.24, 21.55], [-1.88, 9.27, 20.87], [-1.93, 2.26, 20.86], [-5.3, 6.32, 20.58], [1.47, 5.21, 20.58], [-3.85, 3.02, 20.34], [-2.65, 6.78, 20.2], [-1.17, 4.76, 20.19], [-4.48, 8.69, 20.06], [0.66, 2.83, 20.06]], "largest_force_eV_per_A": 0.06}, "notes_on_the_results": {"warnings": ["In the joined cell, through much of the slab of LaCd, some distances between neighbours have changed by about 0.3 Å beyond any strain, so it may no longer have the structure that is named."]}, "run_times": ["structure search with the learned potential PET-MAD and D3 (102 atoms): 246 s on 16 vCPUs (Intel Xeon).", "r²SCAN+rVV10 relaxation of a slab in our DFT code, 7 runs (30 to 102 atoms): 36 to 680 s each on 16 vCPUs (AMD EPYC, Intel Xeon).", "r²SCAN+rVV10 single point of a slab in our DFT code, 7 runs (30 to 102 atoms): 49 to 471 s each on 16 vCPUs (Intel Xeon)."]}